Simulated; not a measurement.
{"formula": "InNbB2O6", "space_group": "Pmn2_1", "property": "Raman spectrum", "method": {"name": "harmonic modes at Γ, from force constants, Born charges and Raman tensors by perturbation theory in r²SCAN, with Placzek's formula for a powder's areas at 532 nm and 300 K, off resonance", "program": "The DFT code, with our own scripts for the modes, their symmetries and their areas", "known_error": "In our tests on 40 insulators, half of 110 measured Raman lines were met within 1.4%, and nine in ten within 7%; the line of largest area was the one that is measured strongest in 8 of 10 crystals (whose spectra we took from memory), and no efficiency was set against a measured one."}, "notes": ["Strongest means of largest area. Widths aren't calculated, and a narrow line may stand taller.", "A mode whose frequency is imaginary or zero has no Raman strength.", "Only a few kinds of bond are examined in naming a mode's motion, so it may also stretch others.", "A negative frequency is an imaginary one.", "Stability away from Γ wasn't calculated.", "The remaining notes are on the crystal's structure and ground state.", "The gap in r²SCAN is typically 20 to 30% too narrow, by our tests."], "caution": "Some of these results are doubtful; see the notes after them.", "structure": {"cell": {"a": 7.544, "b": 3.966, "c": 9.432}, "sites": [["In", "2a", 0, 0.1335, 0], ["Nb", "2a", 0, 0.6795, 0.3902], ["B", "4b", 0.1652, 0.471, 0.6785], ["O", "2a", 0, 0.1303, 0.3936], ["O", "2a", 0, 0.4117, 0.7413], ["O", "4b", 0.1799, 0.6187, 0.5497], ["O", "4b", 0.1912, 0.6289, 0.2532]], "relaxed_in": "r²SCAN", "starting_structure": "a calculated one from the Open Quantum Materials Database"}, "values": {"lines_allowed_by_symmetry": 57, "strongest_line_cm-1": 693, "strongest_line_percent_of_area": 45, "strongest_line_efficiency_1e-9_per_cm_per_sr": 900, "total_efficiency_1e-9_per_cm_per_sr": 2000, "lines": [{"frequency_cm-1": -27, "symmetry": "A2", "area_percent_of_strongest": null, "kinetic_energy_and_motion": "O 73%"}, {"frequency_cm-1": 29, "symmetry": "A2", "area_percent_of_strongest": null, "kinetic_energy_and_motion": "In 96%"}, {"frequency_cm-1": 44, "symmetry": "A1", "area_percent_of_strongest": null, "kinetic_energy_and_motion": "In 92%"}, {"frequency_cm-1": 46, "symmetry": "B1", "area_percent_of_strongest": null, "kinetic_energy_and_motion": "In 63%, O 23%"}, {"frequency_cm-1": 50, "symmetry": "B2", "area_percent_of_strongest": null, "kinetic_energy_and_motion": "In 92%"}, {"frequency_cm-1": 55, "symmetry": "A1", "area_percent_of_strongest": 4, "kinetic_energy_and_motion": "In 70%, O 15%"}, {"frequency_cm-1": 57, "symmetry": "B2", "area_percent_of_strongest": 5, "kinetic_energy_and_motion": "In 70%, Nb 15%"}, {"frequency_cm-1": 102, "symmetry": "A1", "area_percent_of_strongest": 15, "kinetic_energy_and_motion": "O 74%"}, {"frequency_cm-1": 109, "symmetry": "B2", "area_percent_of_strongest": "<1", "kinetic_energy_and_motion": "O 81%; bends B₂O₅ groups"}, {"frequency_cm-1": 116, "symmetry": "A1", "area_percent_of_strongest": 3, "kinetic_energy_and_motion": "Nb 61%, O 37%"}, {"frequency_cm-1": 157, "symmetry": "A2", "area_percent_of_strongest": "<1", "kinetic_energy_and_motion": "O 84%; turns B₂O₅ groups"}, {"frequency_cm-1": 166, "symmetry": "B1", "area_percent_of_strongest": "<1", "kinetic_energy_and_motion": "O 88%; turns B₂O₅ groups"}, {"frequency_cm-1": 168, "symmetry": "B2", "area_percent_of_strongest": 2, "kinetic_energy_and_motion": "O 67%, Nb 32%"}, {"frequency_cm-1": 188, "symmetry": "A2", "area_percent_of_strongest": 2, "kinetic_energy_and_motion": "O 74%, Nb 24%"}, {"frequency_cm-1": 189, "symmetry": "B1", "area_percent_of_strongest": "<1", "kinetic_energy_and_motion": "O 87%"}, {"frequency_cm-1": 200, "symmetry": "A1", "area_percent_of_strongest": 3, "kinetic_energy_and_motion": "O 93%"}, {"frequency_cm-1": 201, "symmetry": "B1", "area_percent_of_strongest": "<1", "kinetic_energy_and_motion": "O 94%"}, {"frequency_cm-1": 229, "symmetry": "B2", "area_percent_of_strongest": 2, "kinetic_energy_and_motion": "O 92%"}, {"frequency_cm-1": 240, "symmetry": "A1", "area_percent_of_strongest": 1, "kinetic_energy_and_motion": "O 94%"}, {"frequency_cm-1": 245, "symmetry": "A2", "area_percent_of_strongest": "<1", "kinetic_energy_and_motion": "O 93%; bends B₂O₅ groups"}, {"frequency_cm-1": 248, "symmetry": "B2", "area_percent_of_strongest": "<1", "kinetic_energy_and_motion": "O 62%, Nb 32%"}, {"frequency_cm-1": 272, "symmetry": "A1", "area_percent_of_strongest": 41, "kinetic_energy_and_motion": "O 80%, Nb 20%; turns B₂O₅ groups"}, {"frequency_cm-1": 281, "symmetry": "B1", "area_percent_of_strongest": 1, "kinetic_energy_and_motion": "O 57%, Nb 38%"}, {"frequency_cm-1": 281, "symmetry": "B2", "area_percent_of_strongest": "<1", "kinetic_energy_and_motion": "O 88%"}, {"frequency_cm-1": 291, "symmetry": "A2", "area_percent_of_strongest": "<1", "kinetic_energy_and_motion": "O 94%"}, {"frequency_cm-1": 307, "symmetry": "A1", "area_percent_of_strongest": 4, "kinetic_energy_and_motion": "O 65%, Nb 30%"}, {"frequency_cm-1": 315, "symmetry": "A2", "area_percent_of_strongest": 3, "kinetic_energy_and_motion": "O 54%, Nb 43%"}, {"frequency_cm-1": 316, "symmetry": "B1", "area_percent_of_strongest": 5, "kinetic_energy_and_motion": "O 95%"}, {"frequency_cm-1": 332, "symmetry": "A1", "area_percent_of_strongest": 5, "kinetic_energy_and_motion": "O 81%, Nb 18%; bends B₂O₅ groups"}, {"frequency_cm-1": 342, "symmetry": "B2", "area_percent_of_strongest": 1, "kinetic_energy_and_motion": "O 58%, Nb 40%"}, {"frequency_cm-1": 372, "symmetry": "B2", "area_percent_of_strongest": "<1", "kinetic_energy_and_motion": "O 77%, Nb 20%"}, {"frequency_cm-1": 519, "symmetry": "A1", "area_percent_of_strongest": "<1", "kinetic_energy_and_motion": "O 88%; bends B₂O₅ groups"}, {"frequency_cm-1": 534, "symmetry": "B1", "area_percent_of_strongest": "<1", "kinetic_energy_and_motion": "O 68%, B 19%; bends B₂O₅ groups"}, {"frequency_cm-1": 550, "symmetry": "A2", "area_percent_of_strongest": "<1", "kinetic_energy_and_motion": "O 70%, B 24%; bends B₂O₅ groups"}, {"frequency_cm-1": 566, "symmetry": "B2", "area_percent_of_strongest": "<1", "kinetic_energy_and_motion": "O 87%; bends B₂O₅ groups"}, {"frequency_cm-1": 622, "symmetry": "B1", "area_percent_of_strongest": "<1", "kinetic_energy_and_motion": "O 79%, B 20%; bends B₂O₅ groups"}, {"frequency_cm-1": 636, "symmetry": "A2", "area_percent_of_strongest": "<1", "kinetic_energy_and_motion": "O 77%, B 20%; bends B₂O₅ groups"}, {"frequency_cm-1": 654, "symmetry": "A2", "area_percent_of_strongest": "<1", "kinetic_energy_and_motion": "B 84%, O 16%; bends B₂O₅ groups"}, {"frequency_cm-1": 655, "symmetry": "B1", "area_percent_of_strongest": "<1", "kinetic_energy_and_motion": "B 84%, O 16%; bends B₂O₅ groups"}, {"frequency_cm-1": 673, "symmetry": "B2", "area_percent_of_strongest": "<1", "kinetic_energy_and_motion": "B 49%, O 47%; bends B₂O₅ groups"}, {"frequency_cm-1": 679, "symmetry": "A1", "area_percent_of_strongest": 1, "kinetic_energy_and_motion": "B 72%, O 27%; bends B₂O₅ groups"}, {"frequency_cm-1": 693, "symmetry": "A1", "area_percent_of_strongest": 100, "kinetic_energy_and_motion": "O 89%; stretches Nb–O"}, {"frequency_cm-1": 698, "symmetry": "B2", "area_percent_of_strongest": "<1", "kinetic_energy_and_motion": "O 70%, B 25%; stretches Nb–O"}, {"frequency_cm-1": 727, "symmetry": "A1", "area_percent_of_strongest": 5, "kinetic_energy_and_motion": "O 89%; bends B₂O₅ groups"}, {"frequency_cm-1": 728, "symmetry": "B2", "area_percent_of_strongest": 1, "kinetic_energy_and_motion": "O 84%, B 15%; bends B₂O₅ groups"}, {"frequency_cm-1": 921, "symmetry": "A1", "area_percent_of_strongest": "<1", "kinetic_energy_and_motion": "O 74%, B 26%; stretches B–O symmetrically"}, {"frequency_cm-1": 929, "symmetry": "B2", "area_percent_of_strongest": "<1", "kinetic_energy_and_motion": "O 79%, B 18%; stretches B–O symmetrically"}, {"frequency_cm-1": 1069, "symmetry": "A2", "area_percent_of_strongest": "<1", "kinetic_energy_and_motion": "O 93%; stretches B–O symmetrically"}, {"frequency_cm-1": 1079, "symmetry": "B1", "area_percent_of_strongest": "<1", "kinetic_energy_and_motion": "O 96%; stretches B–O symmetrically"}, {"frequency_cm-1": 1198, "symmetry": "B1", "area_percent_of_strongest": 1, "kinetic_energy_and_motion": "B 59%, O 41%; stretches B–O antisymmetrically"}, {"frequency_cm-1": 1200, "symmetry": "A2", "area_percent_of_strongest": "<1", "kinetic_energy_and_motion": "B 59%, O 41%; stretches B–O antisymmetrically"}, {"frequency_cm-1": 1306, "symmetry": "A2", "area_percent_of_strongest": "<1", "kinetic_energy_and_motion": "B 71%, O 29%; stretches B–O antisymmetrically"}, {"frequency_cm-1": 1312, "symmetry": "B1", "area_percent_of_strongest": "<1", "kinetic_energy_and_motion": "B 74%, O 26%; stretches B–O antisymmetrically"}, {"frequency_cm-1": 1323, "symmetry": "A1", "area_percent_of_strongest": "<1", "kinetic_energy_and_motion": "B 75%, O 25%; stretches B–O"}, {"frequency_cm-1": 1330, "symmetry": "B2", "area_percent_of_strongest": "<1", "kinetic_energy_and_motion": "B 70%, O 30%; stretches B–O symmetrically"}, {"frequency_cm-1": 1349, "symmetry": "A1", "area_percent_of_strongest": 6, "kinetic_energy_and_motion": "B 65%, O 35%; stretches B–O"}, {"frequency_cm-1": 1508, "symmetry": "B2", "area_percent_of_strongest": "<1", "kinetic_energy_and_motion": "B 67%, O 33%; stretches B–O antisymmetrically"}], "optical_modes_by_where_symmetry_allows_them": {"Raman": "13A2", "Raman and infrared": "16A1 + 12B1 + 16B2"}, "mean_electronic_permittivity": 3.95}, "ground_state": {"method": "r²SCAN", "program": "dft", "energy_above_hull_meV_per_atom": 55, "magnetic_order": "none"}, "notes_on_the_results": {"notes": ["Its lines under 50 cm⁻¹ aren't counted among the strongest, in the shares or in the efficiencies. They lie close to the laser's own line, and their areas go nearly as the inverse square of an unsure frequency. As calculated, and in percent of the strongest line above 50 cm⁻¹, those areas are 17 at 29, 10 at 44, 7 at 46 and 2 at 50 cm⁻¹.", "In the vibration at 693 cm⁻¹, with the largest move of an atom taken as 0.1 Å, the first-order changes of length include −0.01 to +0.11 Å for Nb–O (1.79 to 2.04 Å long, and changing most at 1.79).", "For the three strongest lines above 50 cm⁻¹, the sites with at least 15% of the kinetic energy are: O1 (86%) in the A1 line at 693 cm⁻¹; O3 (39%), O4 (37%) and Nb (20%) in the A1 line at 272 cm⁻¹; O2 (65%) in the A1 line at 102 cm⁻¹. An element's sites are numbered in the structure's order.", "With a least direct gap of only 2.66 eV in r²SCAN, the Raman strengths are rough, and in our test a gap of 1.2 eV gave ZnO the wrong strongest line. They grow fast as a gap narrows, so any error in the gap shows in them, and a laser of 2.33 eV that is near the real gap, or above it, gives other strengths, by resonance.", "The lowest frequency is too near zero to tell whether the crystal would distort, since for such a vibration a real one under 31 cm⁻¹ can't be told from an imaginary one.", "Polar modes are given at their transverse frequencies, with only the Raman area that is scattered within about 15 cm⁻¹ of those. Their longitudinal and oblique waves scatter at other frequencies, up to 1521 cm⁻¹, and are left out of the lines, the total and the shares."]}, "run_times": {"this_property": ["r²SCAN DFPT Γ-point phonons, permittivity and Born charges with their ground state (20 atoms, 60 k-points, further k-points of its own for the field's response): 1.8 min on 16 vCPUs (Intel Xeon).", "r²SCAN DFPT Raman tensors and χ⁽²⁾ with their ground state (20 atoms, 54 k-points, 160-point k-mesh for the density and further k-points of its own for the field's response): 2.8 min on 16 vCPUs (Intel Xeon).", "Together these used 74 vCPU-minutes."]}}